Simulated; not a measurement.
{"material": "amorphous Al₂O₃ on SiGe", "family": "amorphous insulators on silicon, germanium and other cubic channels", "design": {"channel": "SiGe", "host": "Al", "guest": "Al", "share": 0.5, "nitrogen": 0}, "what": "one periodic stack of amorphous Al₂O₃ and SiGe(001), with two interfaces", "formula": "Al58Ge44O103Si44", "method": "A stack is periodic, with two abrupt interfaces on SiGe(001), and has no native oxide, interlayer, hydrogen or fixed charge. The insulator has just enough extra anions to take the electrons of the faces' cut bonds. The channel is an unstrained, ordered cell of eight atoms, and not a random alloy. The insulator was melted and quenched between the faces by the learned potential PET-MAD, with every mass set to 25 u, under restraints that keep the channel whole, its back bonds free of anions, the anions apart and the film unpolarised. Then r²SCAN relaxed it for up to about eight steps at one k-point, with the channel's inner planes held, and lined up the two sides by the potentials at their atoms. The insulator's edges are medians over 6 cells of the glass alone, which PET-MAD quenched and r²SCAN relaxed. They are from PBE0 with 1/ε∞ of exact exchange, in one snapshot of PET-MAD's zero-point and 300 K vibrations. The channel's edges are HSE06's at r²SCAN's lattice, with the valence edge raised as spin–orbit coupling raises r²SCAN's. The code is our DFT code, but for the channel's lattice and spin–orbit shift and the glass's ε∞, which are VASP's.", "check_against_measurements": {"summary": "This method failed its check, against internal photoemission from one group on 12 channels and photoemission from seven groups on silicon. Between channels, a change in the insulator's conduction edge over the channel's valence edge was 0.68 eV off (root mean square), where 0.5 was allowed and predicting no change gives 0.70. A change of insulator was 0.69 eV off for electrons, against 0.64, and 0.87 for holes, against 0.92. Without silica, both were about twice as far off as predicting no change. Against internal photoemission, the conduction edges of insulators other than silica lay 0.5 eV too low on silicon, on average, and 0.5 eV too high on germanium. Barriers for holes were 0.7 eV too high on average, and Al₂O₃'s and HfO₂'s on silicon 0.9 to 2.3 eV too high. Nine of the alloy channels weren't compared, SiGe among them. The channel's gap, which the barrier for electrons subtracts, is unchecked, as are the density, the permittivity and the bonds.", "properties": {}}, "caveats": ["The potential feels no long-range field, and it sets where the ions near the interface end up, and so the interface's dipole. Melting eight pairs again in r²SCAN moved their mean barriers by up to 0.7 eV, and the standard errors leave that out.", "A stack has a gap if r²SCAN gives it over 0.3 eV at its one k-point. The others are averaged in, and the mean is unsound if they are the majority.", "By our own rule, a cell is partly crystallised if its cations' strongest Bragg peak is over half a perfect crystal's. Glassy ones have 0.15 to 0.4 of it, and some lie between.", "The hybrid's gaps of these glasses can miss those of real films by about 2 eV either way. Silica's is 9.9 eV against a measured 8.9 (Afanas'ev and Stesmans, 2000)."], "this_stack": {"electron_barrier_ev": 2.531, "hole_barrier_ev": 3.838, "r2scan_gap_at_one_k_point_ev": 0.53}, "mean_of_all_stacks": {"electron_barrier_ev": 2.337, "hole_barrier_ev": 4.032, "percent_with_a_gap": 90.0}, "partly_crystallised": false, "strongest_bragg_peak_of_the_cations": 0.384, "mean_atom_of_the_channel_faces": {"bonds_to_insulator_anions": 1.938, "bonds_to_insulator_cations": 0.0, "bonds_along_the_face": 0.0, "share_with_under_four_bonds": 0.062}, "largest_force_left_ev_angstrom": 0.133, "quench_ps": 13.8, "structure_from_learned_potential": {"lattice_angstrom": [[11.106, 0.0, 0.0], [0.0, 11.106, 0.0], [0.0, 0.0, 32.182]], "sites_fractional": [["Si", 0.9875, 0.9893, 0.4235], ["Ge", 0.2739, 0.2716, 0.4338], ["Si", 0.0238, 0.52, 0.4305], ["Ge", 0.2322, 0.7244, 0.4286], ["Si", 0.5181, 0.0278, 0.433], ["Ge", 0.7317, 0.2396, 0.4321], ["Si", 0.4728, 0.4932, 0.4361], ["Ge", 0.794, 0.7749, 0.4381], ["Si", 0.1252, 0.3762, 0.3895], ["Ge", 0.3845, 0.1309, 0.388], ["Si", 0.1225, 0.8723, 0.3858], ["Ge", 0.3802, 0.6203, 0.3862], ["Si", 0.617, 0.3874, 0.3923], ["Ge", 0.8732, 0.129, 0.3857], ["Si", 0.6256, 0.8747, 0.3951], ["Ge", 0.8862, 0.6305, 0.3888], ["Si", 0.0049, 0.2528, 0.3457], ["Ge", 0.251, 0.0036, 0.3463], ["Si", 0.0045, 0.7493, 0.3433], ["Ge", 0.2465, 0.4991, 0.3445], ["Si", 0.507, 0.2565, 0.3457], ["Ge", 0.7418, 0.9966, 0.3461], ["Si", 0.5072, 0.7527, 0.3476], ["Ge", 0.7486, 0.5048, 0.348], ["Si", 0.1223, 0.125, 0.302], ["Ge", 0.3778, 0.375, 0.302], ["Si", 0.1223, 0.625, 0.302], ["Ge", 0.3778, 0.875, 0.302], ["Si", 0.6223, 0.125, 0.302], ["Ge", 0.8778, 0.375, 0.302], ["Si", 0.6223, 0.625, 0.302], ["Ge", 0.8778, 0.875, 0.302], ["Si", 0.0027, 0.0, 0.2588], ["Ge", 0.2472, 0.25, 0.2588], ["Si", 0.0027, 0.5, 0.2588], ["Ge", 0.2472, 0.75, 0.2588], ["Si", 0.5027, 0.0, 0.2588], ["Ge", 0.7472, 0.25, 0.2588], ["Si", 0.5027, 0.5, 0.2588], ["Ge", 0.7472, 0.75, 0.2588], ["Si", 0.1223, 0.375, 0.2157], ["Ge", 0.3778, 0.125, 0.2157], ["Si", 0.1223, 0.875, 0.2157], ["Ge", 0.3778, 0.625, 0.2157], ["Si", 0.6223, 0.375, 0.2157], ["Ge", 0.8778, 0.125, 0.2157], ["Si", 0.6223, 0.875, 0.2157], ["Ge", 0.8778, 0.625, 0.2157], ["Si", 0.0027, 0.25, 0.1725], ["Ge", 0.2472, 0.0, 0.1725], ["Si", 0.0027, 0.75, 0.1725], ["Ge", 0.2472, 0.5, 0.1725], ["Si", 0.5027, 0.25, 0.1725], ["Ge", 0.7472, 0.0, 0.1725], ["Si", 0.5027, 0.75, 0.1725], ["Ge", 0.7472, 0.5, 0.1725], ["Si", 0.1223, 0.125, 0.1294], ["Ge", 0.3778, 0.375, 0.1294], ["Si", 0.1223, 0.625, 0.1294], ["Ge", 0.3778, 0.875, 0.1294], ["Si", 0.6223, 0.125, 0.1294], ["Ge", 0.8778, 0.375, 0.1294], ["Si", 0.6223, 0.625, 0.1294], ["Ge", 0.8778, 0.875, 0.1294], ["Si", 0.002, 0.9986, 0.0857], ["Ge", 0.2548, 0.2451, 0.0858], ["Si", 0.0112, 0.4964, 0.0878], ["Ge", 0.2497, 0.7466, 0.0876], ["Si", 0.514, 0.9957, 0.084], ["Ge", 0.7455, 0.2484, 0.0862], ["Si", 0.5055, 0.504, 0.0868], ["Ge", 0.7482, 0.7506, 0.0824], ["Si", 0.1418, 0.3819, 0.0443], ["Ge", 0.3949, 0.129, 0.0428], ["Si", 0.1183, 0.8639, 0.0454], ["Ge", 0.3951, 0.6411, 0.0447], ["Si", 0.6226, 0.379, 0.0447], ["Ge", 0.883, 0.1306, 0.0429], ["Si", 0.6375, 0.8855, 0.0338], ["Ge", 0.8904, 0.6199, 0.0451], ["Si", 0.0005, 0.2747, 0.0069], ["Ge", 0.2632, 0.9829, 0.0087], ["Si", 0.0371, 0.7073, 0.0013], ["Ge", 0.2693, 0.5177, 0.0], ["Si", 0.5151, 0.2563, 0.9984], ["Ge", 0.7829, 0.0164, 0.9827], ["Si", 0.4799, 0.7876, 0.9964], ["Ge", 0.781, 0.4741, 0.0039], ["O", 0.3236, 0.706, 0.754], ["O", 0.1954, 0.0024, 0.9572], ["O", 0.1837, 0.5465, 0.7086], ["Al", 0.3221, 0.5384, 0.599], ["O", 0.1251, 0.6154, 0.4473], ["Al", 0.4479, 0.265, 0.6168], ["O", 0.6014, 0.5891, 0.8152], ["O", 0.7518, 0.3908, 0.5192], ["O", 0.5136, 0.7174, 0.9548], ["Al", 0.5215, 0.4815, 0.7838], ["Al", 0.889, 0.7635, 0.6785], ["O", 0.9407, 0.2021, 0.8209], ["O", 0.6366, 0.7741, 0.7596], ["Al", 0.7065, 0.621, 0.605], ["O", 0.0779, 0.0636, 0.4517], ["Al", 0.0292, 0.5429, 0.7337], ["O", 0.3366, 0.9852, 0.8854], ["O", 0.9939, 0.3699, 0.5505], ["O", 0.2367, 0.2234, 0.484], ["O", 0.4615, 0.8039, 0.5316], ["O", 0.6845, 0.4577, 0.5985], ["O", 0.6287, 0.1945, 0.9753], ["O", 0.3565, 0.48, 0.7938], ["Al", 0.8623, 0.5134, 0.6669], ["O", 0.0929, 0.2865, 0.7592], ["O", 0.7045, 0.0165, 0.7035], ["O", 0.3431, 0.586, 0.5499], ["O", 0.3669, 0.3418, 0.8746], ["Al", 0.8625, 0.7356, 0.5381], ["Al", 0.4073, 0.6477, 0.9227], ["Al", 0.9821, 0.7834, 0.7803], ["O", 0.2677, 0.1241, 0.7423], ["O", 0.8941, 0.3623, 0.9913], ["Al", 0.8921, 0.4548, 0.5166], ["O", 0.7507, 0.0074, 0.7765], ["Al", 0.828, 0.4272, 0.9117], ["Al", 0.325, 0.5452, 0.7419], ["O", 0.4322, 0.9835, 0.4699], ["O", 0.4825, 0.5499, 0.89], ["O", 0.978, 0.0846, 0.7512], ["O", 0.0358, 0.1003, 0.8897], ["O", 0.9035, 0.1841, 0.679], ["Al", 0.0611, 0.0786, 0.9421], ["O", 0.5423, 0.8437, 0.616], ["O", 0.7995, 0.7169, 0.4882], ["Al", 0.1502, 0.1017, 0.4967], ["O", 0.1654, 0.0892, 0.8164], ["O", 0.973, 0.7363, 0.9586], ["O", 0.4237, 0.3157, 0.9662], ["O", 0.5817, 0.3774, 0.7462], ["O", 0.2173, 0.5631, 0.8659], ["Al", 0.0799, 0.9522, 0.5554], ["Al", 0.1171, 0.9642, 0.8461], ["O", 0.5873, 0.9116, 0.8654], ["Al", 0.004, 0.2957, 0.6572], ["Al", 0.8998, 0.1717, 0.8734], ["O", 0.9396, 0.9766, 0.9566], ["Al", 0.7434, 0.8778, 0.7376], ["Al", 0.1267, 0.0283, 0.7375], ["O", 0.6205, 0.126, 0.4457], ["O", 0.9786, 0.4167, 0.8997], ["O", 0.0694, 0.2083, 0.9702], ["O", 0.8918, 0.8213, 0.7362], ["Al", 0.5855, 0.4491, 0.6447], ["O", 0.9422, 0.6181, 0.6972], ["O", 0.3677, 0.8801, 0.9798], ["O", 0.9479, 0.4261, 0.6309], ["O", 0.7544, 0.5042, 0.9523], ["Al", 0.7185, 0.6517, 0.7847], ["O", 0.137, 0.98, 0.6053], ["Al", 0.4852, 0.2917, 0.7166], ["Al", 0.169, 0.7193, 0.8713], ["O", 0.8925, 0.9018, 0.4466], ["Al", 0.4082, 0.66, 0.5101], ["Al", 0.6808, 0.1208, 0.746], ["O", 0.6394, 0.9863, 0.5487], ["O", 0.499, 0.5789, 0.4754], ["O", 0.1412, 0.371, 0.8357], ["Al", 0.7334, 0.4038, 0.7331], ["Al", 0.0967, 0.2314, 0.8121], ["O", 0.547, 0.1484, 0.887], ["Al", 0.6269, 0.9059, 0.6605], ["O", 0.779, 0.249, 0.7456], ["O", 0.5747, 0.6122, 0.6379], ["O", 0.4859, 0.5823, 0.736], ["Al", 0.2874, 0.4406, 0.8409], ["O", 0.7086, 0.0276, 0.6298], ["Al", 0.8559, 0.6762, 0.863], ["Al", 0.7285, 0.9435, 0.8832], ["O", 0.8378, 0.7217, 0.8115], ["O", 0.7211, 0.4469, 0.6795], ["O", 0.4425, 0.1258, 0.8204], ["Al", 0.7008, 0.3325, 0.5653], ["Al", 0.0827, 0.911, 0.6507], ["O", 0.5801, 0.2306, 0.5831], ["Al", 0.4718, 0.7288, 0.6475], ["Al", 0.3989, 0.0727, 0.7705], ["Al", 0.968, 0.2177, 0.5663], ["O", 0.5948, 0.3635, 0.9059], ["O", 0.1451, 0.0263, 0.6812], ["O", 0.1522, 0.6255, 0.9898], ["O", 0.3274, 0.1711, 0.6213], ["Al", 0.9411, 0.237, 0.7344], ["O", 0.8363, 0.6442, 0.6338], ["O", 0.3961, 0.9145, 0.7708], ["O", 0.7701, 0.538, 0.8733], ["O", 0.7109, 0.7324, 0.5653], ["O", 0.8064, 0.2037, 0.5738], ["O", 0.3322, 0.654, 0.6411], ["O", 0.9512, 0.4581, 0.4674], ["Al", 0.4881, 0.2563, 0.8517], ["O", 0.3395, 0.5191, 0.9488], ["O", 0.1504, 0.2622, 0.6763], ["O", 0.8029, 0.263, 0.9042], ["O", 0.0919, 0.7583, 0.6586], ["O", 0.0486, 0.2064, 0.6127], ["O", 0.0492, 0.6369, 0.776], ["O", 0.5629, 0.3743, 0.8265], ["O", 0.381, 0.386, 0.4481], ["Al", 0.4813, 0.7524, 0.7421], ["O", 0.9253, 0.9212, 0.6583], ["Al", 0.4416, 0.4075, 0.9208], ["Al", 0.96, 0.8487, 0.9231], ["O", 0.0371, 0.1034, 0.5363], ["Al", 0.0165, 0.4942, 0.587], ["O", 0.3045, 0.7556, 0.4787], ["O", 0.9711, 0.8434, 0.5494], ["O", 0.7323, 0.8078, 0.6825], ["Al", 0.613, 0.4937, 0.8627], ["O", 0.5323, 0.3008, 0.6644], ["O", 0.1313, 0.8787, 0.7534], ["Al", 0.1788, 0.63, 0.6597], ["O", 0.2155, 0.9658, 0.5201], ["O", 0.1026, 0.8703, 0.8964], ["O", 0.2895, 0.7459, 0.9102], ["O", 0.1576, 0.536, 0.6115], ["O", 0.0142, 0.649, 0.8694], ["O", 0.9838, 0.916, 0.8167], ["O", 0.4949, 0.8227, 0.6911], ["Al", 0.0703, 0.4923, 0.8673], ["Al", 0.5912, 0.8459, 0.5624], ["O", 0.4263, 0.4248, 0.6131], ["O", 0.7805, 0.5277, 0.7598], ["O", 0.9513, 0.395, 0.7109], ["Al", 0.3512, 0.8944, 0.5031], ["Al", 0.4753, 0.0183, 0.8642], ["Al", 0.6811, 0.0984, 0.5816], ["Al", 0.2607, 0.8284, 0.7788], ["Al", 0.2746, 0.8997, 0.9232], ["Al", 0.1815, 0.1321, 0.6369], ["O", 0.9235, 0.584, 0.551], ["O", 0.2044, 0.8219, 0.8301], ["O", 0.8308, 0.8155, 0.8927], ["O", 0.3445, 0.3623, 0.7241], ["Al", 0.8303, 0.047, 0.6663], ["O", 0.8133, 0.049, 0.8548], ["Al", 0.2174, 0.2698, 0.725], ["O", 0.7232, 0.0351, 0.9312], ["Al", 0.8909, 0.0434, 0.8026], ["Al", 0.656, 0.2101, 0.9206], ["O", 0.5201, 0.1459, 0.74]]}, "structure_after_r2scan": {"lattice_angstrom": [[11.106, 0.0, 0.0], [0.0, 11.106, 0.0], [0.0, 0.0, 32.182]], "sites_fractional": [["Si", 0.986, 0.9808, 0.4237], ["Ge", 0.2695, 0.2683, 0.4338], ["Si", 0.0193, 0.5162, 0.4298], ["Ge", 0.226, 0.72, 0.4275], ["Si", 0.5126, 0.0207, 0.4328], ["Ge", 0.7169, 0.2224, 0.4228], ["Si", 0.4661, 0.4903, 0.435], ["Ge", 0.7897, 0.7717, 0.4369], ["Si", 0.1223, 0.3717, 0.3903], ["Ge", 0.3807, 0.1284, 0.3885], ["Si", 0.1208, 0.8681, 0.3854], ["Ge", 0.3755, 0.619, 0.3855], ["Si", 0.613, 0.3879, 0.392], ["Ge", 0.8765, 0.1224, 0.3846], ["Si", 0.6217, 0.8687, 0.3959], ["Ge", 0.8835, 0.629, 0.3885], ["Si", 0.0034, 0.2521, 0.345], ["Ge", 0.2491, 0.001, 0.3459], ["Si", 0.0021, 0.7467, 0.3428], ["Ge", 0.2428, 0.4949, 0.3442], ["Si", 0.5035, 0.253, 0.3455], ["Ge", 0.7369, 0.992, 0.346], ["Si", 0.5043, 0.7506, 0.3468], ["Ge", 0.7478, 0.5026, 0.3471], ["Si", 0.1223, 0.125, 0.302], ["Ge", 0.3778, 0.375, 0.302], ["Si", 0.1223, 0.625, 0.302], ["Ge", 0.3778, 0.875, 0.302], ["Si", 0.6223, 0.125, 0.302], ["Ge", 0.8778, 0.375, 0.302], ["Si", 0.6223, 0.625, 0.302], ["Ge", 0.8778, 0.875, 0.302], ["Si", 0.0027, 0.0, 0.2588], ["Ge", 0.2472, 0.25, 0.2588], ["Si", 0.0027, 0.5, 0.2588], ["Ge", 0.2472, 0.75, 0.2588], ["Si", 0.5027, 0.0, 0.2588], ["Ge", 0.7472, 0.25, 0.2588], ["Si", 0.5027, 0.5, 0.2588], ["Ge", 0.7472, 0.75, 0.2588], ["Si", 0.1223, 0.375, 0.2157], ["Ge", 0.3778, 0.125, 0.2157], ["Si", 0.1223, 0.875, 0.2157], ["Ge", 0.3778, 0.625, 0.2157], ["Si", 0.6223, 0.375, 0.2157], ["Ge", 0.8778, 0.125, 0.2157], ["Si", 0.6223, 0.875, 0.2157], ["Ge", 0.8778, 0.625, 0.2157], ["Si", 0.0027, 0.25, 0.1725], ["Ge", 0.2472, 0.0, 0.1725], ["Si", 0.0027, 0.75, 0.1725], ["Ge", 0.2472, 0.5, 0.1725], ["Si", 0.5027, 0.25, 0.1725], ["Ge", 0.7472, 0.0, 0.1725], ["Si", 0.5027, 0.75, 0.1725], ["Ge", 0.7472, 0.5, 0.1725], ["Si", 0.1223, 0.125, 0.1294], ["Ge", 0.3778, 0.375, 0.1294], ["Si", 0.1223, 0.625, 0.1294], ["Ge", 0.3778, 0.875, 0.1294], ["Si", 0.6223, 0.125, 0.1294], ["Ge", 0.8778, 0.375, 0.1294], ["Si", 0.6223, 0.625, 0.1294], ["Ge", 0.8778, 0.875, 0.1294], ["Si", 0.9962, 0.001, 0.0857], ["Ge", 0.251, 0.2474, 0.0861], ["Si", 0.0067, 0.4991, 0.0878], ["Ge", 0.2456, 0.7498, 0.0876], ["Si", 0.5083, 0.9986, 0.0834], ["Ge", 0.7415, 0.2503, 0.0862], ["Si", 0.5021, 0.5066, 0.0868], ["Ge", 0.7439, 0.7527, 0.0828], ["Si", 0.1331, 0.38, 0.0444], ["Ge", 0.3852, 0.1298, 0.0416], ["Si", 0.1099, 0.8649, 0.0452], ["Ge", 0.3863, 0.6397, 0.044], ["Si", 0.6164, 0.3799, 0.0444], ["Ge", 0.8748, 0.131, 0.0423], ["Si", 0.6274, 0.8833, 0.0325], ["Ge", 0.8812, 0.6199, 0.0452], ["Si", 0.9909, 0.2749, 0.0066], ["Ge", 0.2508, 0.9844, 0.0083], ["Si", 0.0254, 0.7103, 0.002], ["Ge", 0.2541, 0.5185, 0.0011], ["Si", 0.5044, 0.2594, 0.9985], ["Ge", 0.7675, 0.0177, 0.983], ["Si", 0.4666, 0.7854, 0.9953], ["Ge", 0.7737, 0.4734, 0.0036], ["O", 0.2992, 0.7001, 0.7536], ["O", 0.1778, 0.9976, 0.957], ["O", 0.1672, 0.5401, 0.7072], ["Al", 0.3111, 0.526, 0.5964], ["O", 0.1207, 0.6112, 0.4468], ["Al", 0.4331, 0.2535, 0.6151], ["O", 0.5765, 0.5856, 0.8144], ["O", 0.742, 0.3781, 0.5168], ["O", 0.4918, 0.7143, 0.9531], ["Al", 0.4999, 0.4769, 0.7826], ["Al", 0.8589, 0.7546, 0.6787], ["O", 0.9179, 0.1991, 0.8199], ["O", 0.6102, 0.7734, 0.7596], ["Al", 0.6925, 0.6101, 0.6033], ["O", 0.0737, 0.0605, 0.4512], ["Al", 0.0145, 0.5403, 0.7321], ["O", 0.3255, 0.9818, 0.8867], ["O", 0.9814, 0.36, 0.5488], ["O", 0.2344, 0.2173, 0.4841], ["O", 0.4529, 0.7963, 0.5307], ["O", 0.6723, 0.4472, 0.5962], ["O", 0.6155, 0.1971, 0.9743], ["O", 0.3345, 0.4738, 0.7929], ["Al", 0.8489, 0.5046, 0.667], ["O", 0.0714, 0.2809, 0.7583], ["O", 0.6838, 0.0118, 0.7025], ["O", 0.3338, 0.5778, 0.5478], ["O", 0.345, 0.3382, 0.8741], ["Al", 0.8526, 0.7264, 0.5371], ["Al", 0.3829, 0.6446, 0.9219], ["Al", 0.9567, 0.7777, 0.7796], ["O", 0.2434, 0.1151, 0.742], ["O", 0.8863, 0.3628, 0.99], ["Al", 0.8809, 0.4465, 0.5151], ["O", 0.728, 0.0053, 0.7757], ["Al", 0.806, 0.4275, 0.9104], ["Al", 0.3045, 0.5412, 0.7413], ["O", 0.4268, 0.9793, 0.47], ["O", 0.4561, 0.5474, 0.8885], ["O", 0.9562, 0.0803, 0.75], ["O", 0.0105, 0.1013, 0.8905], ["O", 0.8844, 0.1762, 0.6774], ["Al", 0.044, 0.0771, 0.9419], ["O", 0.5285, 0.8326, 0.6145], ["O", 0.7933, 0.7097, 0.4867], ["Al", 0.1457, 0.0965, 0.4964], ["O", 0.1419, 0.087, 0.8184], ["O", 0.9587, 0.7367, 0.9594], ["O", 0.4101, 0.3175, 0.9669], ["O", 0.5589, 0.372, 0.745], ["O", 0.1943, 0.5628, 0.8649], ["Al", 0.0695, 0.9439, 0.5536], ["Al", 0.0914, 0.9582, 0.8447], ["O", 0.5707, 0.9089, 0.8648], ["Al", 0.9859, 0.286, 0.6552], ["Al", 0.8774, 0.1701, 0.8727], ["O", 0.9215, 0.9758, 0.9574], ["Al", 0.7184, 0.8743, 0.7373], ["Al", 0.1024, 0.0205, 0.735], ["O", 0.6182, 0.1183, 0.4468], ["O", 0.9557, 0.4175, 0.8975], ["O", 0.0595, 0.2054, 0.9704], ["O", 0.865, 0.8139, 0.7358], ["Al", 0.572, 0.4376, 0.6421], ["O", 0.9295, 0.6157, 0.6954], ["O", 0.3545, 0.8797, 0.9794], ["O", 0.9337, 0.4193, 0.6297], ["O", 0.7429, 0.5068, 0.9524], ["Al", 0.6925, 0.6499, 0.7839], ["O", 0.1198, 0.9745, 0.6039], ["Al", 0.4642, 0.2851, 0.715], ["Al", 0.1451, 0.7198, 0.8714], ["O", 0.8859, 0.8999, 0.4468], ["Al", 0.3998, 0.6541, 0.5088], ["Al", 0.6598, 0.1174, 0.7445], ["O", 0.631, 0.9754, 0.5473], ["O", 0.4934, 0.5762, 0.4742], ["O", 0.1192, 0.3698, 0.8345], ["Al", 0.7098, 0.4005, 0.7318], ["Al", 0.0741, 0.2282, 0.8118], ["O", 0.5283, 0.1497, 0.8854], ["Al", 0.6043, 0.9001, 0.6594], ["O", 0.7579, 0.246, 0.7441], ["O", 0.5601, 0.6006, 0.6355], ["O", 0.464, 0.579, 0.7355], ["Al", 0.2652, 0.4392, 0.8405], ["O", 0.6924, 0.018, 0.6287], ["Al", 0.832, 0.6753, 0.8628], ["Al", 0.7101, 0.9415, 0.8836], ["O", 0.8125, 0.7182, 0.8111], ["O", 0.705, 0.4375, 0.6776], ["O", 0.4212, 0.1194, 0.819], ["Al", 0.6888, 0.3218, 0.5631], ["Al", 0.0655, 0.8996, 0.6485], ["O", 0.5678, 0.2198, 0.5818], ["Al", 0.458, 0.717, 0.6462], ["Al", 0.3773, 0.0653, 0.7689], ["Al", 0.9551, 0.2077, 0.5642], ["O", 0.5753, 0.3669, 0.9064], ["O", 0.1236, 0.017, 0.6795], ["O", 0.1398, 0.6275, 0.9905], ["O", 0.3111, 0.1609, 0.6209], ["Al", 0.9201, 0.2333, 0.733], ["O", 0.8158, 0.6368, 0.6345], ["O", 0.374, 0.9068, 0.7686], ["O", 0.7451, 0.5378, 0.8727], ["O", 0.7006, 0.722, 0.5639], ["O", 0.794, 0.1926, 0.5715], ["O", 0.3221, 0.6371, 0.6392], ["O", 0.9438, 0.4558, 0.4665], ["Al", 0.463, 0.2517, 0.8494], ["O", 0.3183, 0.5167, 0.9489], ["O", 0.1302, 0.2521, 0.6756], ["O", 0.7811, 0.2631, 0.9029], ["O", 0.0925, 0.7503, 0.6537], ["O", 0.0325, 0.198, 0.611], ["O", 0.0258, 0.6317, 0.7754], ["O", 0.5403, 0.3704, 0.8258], ["O", 0.3742, 0.3846, 0.448], ["Al", 0.4554, 0.7514, 0.7413], ["O", 0.907, 0.9078, 0.6579], ["Al", 0.4206, 0.4055, 0.9203], ["Al", 0.9395, 0.8472, 0.9234], ["O", 0.028, 0.0954, 0.5343], ["Al", 0.0048, 0.483, 0.5855], ["O", 0.2982, 0.7515, 0.4774], ["O", 0.9615, 0.8342, 0.548], ["O", 0.7064, 0.8019, 0.6825], ["Al", 0.5887, 0.4916, 0.862], ["O", 0.5155, 0.2917, 0.6631], ["O", 0.1069, 0.8728, 0.7526], ["Al", 0.1686, 0.6186, 0.6569], ["O", 0.2082, 0.9593, 0.5195], ["O", 0.0767, 0.8691, 0.8946], ["O", 0.2646, 0.7442, 0.9107], ["O", 0.1469, 0.5221, 0.609], ["O", 0.9908, 0.6485, 0.8683], ["O", 0.9592, 0.9118, 0.8152], ["O", 0.4718, 0.816, 0.6891], ["Al", 0.0471, 0.4926, 0.865], ["Al", 0.582, 0.836, 0.5615], ["O", 0.4151, 0.4122, 0.6097], ["O", 0.7517, 0.528, 0.7573], ["O", 0.9321, 0.3922, 0.7094], ["Al", 0.3446, 0.8886, 0.5027], ["Al", 0.4597, 0.0157, 0.8636], ["Al", 0.6689, 0.0885, 0.5802], ["Al", 0.2363, 0.8228, 0.7778], ["Al", 0.2635, 0.8977, 0.9242], ["Al", 0.1637, 0.1223, 0.6358], ["O", 0.9113, 0.5745, 0.5502], ["O", 0.1827, 0.8194, 0.8294], ["O", 0.8097, 0.8128, 0.8935], ["O", 0.3237, 0.3532, 0.7231], ["Al", 0.8126, 0.0369, 0.6657], ["O", 0.7921, 0.0463, 0.8542], ["Al", 0.1962, 0.2623, 0.7244], ["O", 0.7045, 0.0316, 0.9317], ["Al", 0.8681, 0.0406, 0.8017], ["Al", 0.6351, 0.2133, 0.9195], ["O", 0.4985, 0.1395, 0.7387]]}, "definitions": "The barrier for holes is the channel's valence edge less the insulator's, and that for electrons is the insulator's conduction edge less the channel's. By our own rule, the glass's valence edge passes over one filled level for every 20 anions, which in oxides usually puts it 0.2 to 0.7 eV under the highest, and with nitrogen can put it further. Its conduction edge passes over up to as many empty levels that are spread over fewer than ten atoms.", "run_times": ["r²SCAN and HSE06 on the channel's crystal in our DFT code (8 atoms): 40 s on 16 vCPUs (AMD EPYC).", "melt, quench and vibrations of the glass with PET-MAD, 6 runs (125 atoms): 1,840 to 2,189 s each on 4 vCPUs (Intel Xeon).", "r²SCAN relaxation of the glass in our DFT code, 6 runs (125 atoms): 111 to 282 s each on 16 vCPUs (AMD EPYC, Intel Xeon).", "levels of the glass in our DFT code, once with HSE06 and twice with dielectric-dependent PBE0, 6 runs (125 atoms): 141 to 354 s each on 16 vCPUs (AMD EPYC, Intel Xeon).", "melt and quench of the insulator on the channel with PET-MAD, 10 runs (249 atoms): 605 to 2,844 s each on 16 vCPUs (AMD EPYC, Intel Xeon).", "r²SCAN relaxation of the stack in our DFT code, 10 runs (249 atoms): 119 to 431 s each on 16 vCPUs (AMD EPYC, Intel Xeon)."]}